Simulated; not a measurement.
{"formula": "NbN", "space_group": "Fm-3m", "property": "relaxed structure and ground state", "method": {"name": "optB86b-vdW", "program": "VASP 6.6.1", "in_general": "The crystal is relaxed with density functional theory in VASP, a plane-wave PAW code, using optB86b-vdW, a nonlocal van der Waals functional, with spin. DFT starts from a learned potential's guess (PET-MAD or PET-OMat) where that lies near the starting structure, and from the starting structure too where the guess goes far. A few collinear magnetic orders are tried wherever a moment survives, and the relaxation keeps the starting symmetry unless such an order lowers it. All this is at 0 K, for perfectly ordered crystals, without zero-point energy, spin–orbit coupling or a Hubbard U. VASP gives the energies, forces and stresses, and our own optimiser moves the atoms and the cell, with the stress corrected for the finite cutoff."}, "structure": {"cell": {"a": 4.405}, "sites": [["Nb", "4a", 0, 0, 0], ["N", "4b", 0.5, 0.5, 0.5]], "relaxed_in": "optB86b-vdW", "starting_structure": "a measured one from the Crystallography Open Database", "before_relaxation": {"space_group": "Fm-3m", "cell": {"a": 4.382}, "sites": [["Nb", "4a", 0, 0, 0], ["N", "4b", 0.5, 0.5, 0.5]]}}, "values": {"volume_Å3_per_atom": 10.69, "density_g_per_cm3": 8.31, "formation_energy_eV_per_atom": -1.177, "band_gap_eV": 0.0, "magnetic_order": "none"}, "measured": ["Measured at an unlisted temperature: a = 4.382 Å (Yen et al., Journal of Applied Physics 38, 2268, 1967; COD 1539407). The relaxed volume is 1.6% larger."], "notes_on_the_results": {"notes": ["Relaxed NbN: space group Fm-3m, 2 atoms in the primitive cell, 10.69 Å³ per atom, 8.31 g/cm³", "Neighbours: Nb has 6 N at 2.20 Å and 12 Nb at 3.11 Å [NbN₆ octahedron]. N has 6 Nb at 2.20 Å.", "Formation energy: −1.177 eV per atom, from bcc Nb (space group Im-3m) and N₂ molecules.", "Magnetism: no moments. No lower state came from starting with parallel spins.", "Band gap (optB86b-vdW): none, so it is a metal. The density of states at the Fermi level, averaged over about 0.1 eV, is 0.45 per eV per atom."]}, "run_times": {"this_calculation": ["VASP, optB86b-vdW single point, 3 runs (2 atoms, light settings): from 10 s (12×12×12 k-mesh) to 18 s (6×6×6 k-mesh, spin-polarised) on 16 vCPUs, summing to 45 s.", "The learned potential PET-OMat, finite-difference Hessian to precondition DFT's relaxation, 2 runs (2 atoms): 10 to 11 s each on 4 vCPUs (AMD EPYC).", "VASP, optB86b-vdW relaxation, 2 runs (2 atoms, 3 steps): 29 s (13×13×13 k-mesh) and 58 s (17×17×17 k-mesh) on 16 vCPUs (AMD EPYC).", "VASP, optB86b-vdW single point with band energies (2 atoms, 2,000 k-points, bands at 177 k-points): 35 s on 16 vCPUs (AMD EPYC).", "Together these used 46 vCPU-minutes."]}}